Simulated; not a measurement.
{"formula": "CuNiCr4Se8", "space_group": "F-43m", "property": "vacancy", "of": {"defect": "Cr vacancy", "ends_as": "Ni on Cr's site, 4.3 Å from a vacancy of Ni", "charge": 0}, "method": {"name": "r²SCAN supercell, relaxed in a fixed cell", "program": "dft", "known_error": "In 25 pure metals the vacancy's energy was 0.3 eV from the measured one on average and up to 1.1 eV off; no alloy or metallic compound was checked, and of magnetic compounds only two oxides, whose O vacancies were 0.3 and 0.9 eV too high."}, "notes": ["Those differ slightly, which adds to the error of any difference between the runs, and can by itself fail a check.", "It is in a ferrimagnetic supercell of 56 atoms that repeats every 10.4 Å.", "In the compound the chemical potential of Cr is at most its element's, and wherever it is lower, the vacancy costs less by as much.", "The remaining notes are on the crystal's structure and ground state.", "Without a U, r²SCAN can turn an insulating sulfide or selenide with moments into a metal, as r²SCAN did GaV₄S₈ in our tests, though most such metals had no gap in HSE06 either.", "r²SCAN can give a metal moments that are too large, or that the real one lacks, and can choose the wrong order."], "values": {"formation_energy_with_its_atom_put_in_its_element_eV": 2.39, "the_same_with_no_atom_moved_eV": 3.93, "element_as": "antiferromagnetic bcc Cr (space group Im-3m)", "change_of_net_moment_muB": -1.5}, "structure": {"cell": {"a": 10.362}, "sites": [["Cu", "4a", 0, 0, 0], ["Ni", "4c", 0.25, 0.25, 0.25], ["Cr", "16e", 0.6259, 0.6259, 0.6259], ["Se", "16e", 0.3811, 0.3811, 0.3811], ["Se", "16e", 0.8676, 0.8676, 0.8676]], "relaxed_in": "r²SCAN", "starting_structure": "a calculated one from the Materials Project"}, "ground_state": {"method": "r²SCAN", "program": "dft", "energy_above_hull_meV_per_atom": 2, "magnetic_order": "ferrimagnetic"}, "notes_on_the_results": {"notes": ["Relaxing moves the nearest atoms: 6 Se by 0.08 Å inwards on average. One Ni atom moves into the empty site and leaves its own, so the defect is an antisite, 4.3 Å from a vacancy of Ni. The distances that shorten by 0.4 Å or more, to under 3.6 Å, are 2 Ni–Se from 5.57 to 2.44 Å, 1 Ni–Se from 6.63 to 2.45 Å and 2 Ni–Se from 4.32 to 2.45 Å.", "A learned potential (PET-OMat) gave DFT its first guess, and found no other low minimum by pushing the atoms around this vacancy. The potential also relaxed nearby atoms of other elements into the empty site. Only its lowest result was a further starting structure for DFT, with one Ni moved in from 4.3 Å away. That led to the lowest form. No run began with a new bond between the anions around the site that the Ni left, which might lower the form with the moved Ni. A form with the site still empty could persist behind a barrier, which wasn't calculated. Such a search can miss a still lower form. Also relaxed: the same site from its first guess, 1.35 eV higher (its largest move is Se's 0.07 Å)."]}, "run_times": {"this_property": ["The learned potential PET-OMat, relaxations of a supercell with a vacancy (55 atoms, 1 defect position): 46 s on 16 vCPUs (AMD EPYC).", "r²SCAN relaxation in a fixed cell (55 atoms, 3×3×3 k-mesh, spin-polarised, 4 steps): 2.9 min on 16 vCPUs (Intel Xeon).", "r²SCAN single point, 3 runs (spin-polarised): from 24 s (14 atoms, 8×8×8 k-mesh) to 9.2 min (55 atoms, 128 k-points) on 16 vCPUs (Intel Xeon), summing to 12 min.", "r²SCAN single point (14 atoms, 108 k-points, spin-polarised): 30 s on 4 vCPUs (Intel Xeon).", "r²SCAN relaxation in a fixed cell (55 atoms, 3×3×3 k-mesh, spin-polarised, 4 steps): 78 min on 16 vCPUs (Intel Xeon).", "r²SCAN single point, 2 runs (55 atoms, 3×3×3 k-mesh, spin-polarised): 4.8 to 11 min each on 16 vCPUs (Intel Xeon).", "r²SCAN single point (55 atoms, 128 k-points, spin-polarised): 19 min on 32 vCPUs (Intel Xeon).", "r²SCAN relaxation in a fixed cell (56 atoms, 3×3×3 k-mesh, spin-polarised, 10 steps): 36 min on 16 vCPUs (Intel Xeon).", "Together these used 49 vCPU-hours.", "Its runs, timed or not, include those on the perfect crystal, but not any shared ones behind its element's energy.", "Besides those, the learned potential PET-OMat, relaxations with an atom of another element moved into the empty site: 10 min on 16 vCPUs (AMD EPYC), for 64 vacancies at once."]}}